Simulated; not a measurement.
{"formula": "C10H2I2O2S2", "space_group": "P2_1/c", "property": "effective masses", "method": {"name": "r²SCAN+rVV10 without spin–orbit coupling or phonons, as the bare bands' conductivity masses, averaged over each edge's carriers at 300 K", "program": "The DFT code and BoltzTraP2 26.3.1", "known_error": "We have no test on crystals of molecules or on bands as narrow as its electrons', whose masses depend strongly on the functional, and whose real carriers often hop as small polarons."}, "notes": ["A carrier's mass is the harmonic mean over directions.", "The distance to the next band is the least at one k-point, among the states within 0.1 eV of the edge.", "Spin–orbit coupling on its heavy atoms can change the masses markedly.", "Coordinates of k are in the reciprocal axes of the conventional cell."], "caution": "Some of these results are doubtful; see the notes after them.", "values": {"electron_mass_mₑ": 3.5, "electron_masses_by_direction_mₑ": {"at 3° from a": 1.6, "at 3° from the normal to the ab plane": 6.0, "along b": 28}, "electron_density_of_states_mass_mₑ": 5.5, "effective_density_of_conduction_states_at_300_K_per_cm3": 3.3e+20, "conduction_bottom_at": "near k = (0, 0.17, 0)", "distance_to_the_next_conduction_band_eV": 0.0, "hole_mass_mₑ": 1.6, "hole_masses_by_direction_mₑ": {"at 25° from a": 0.83, "at 24° from [101]": 1.8, "along b": 15}, "hole_density_of_states_mass_mₑ": 2.7, "effective_density_of_valence_states_at_300_K_per_cm3": 1.1e+20, "valence_top_at": "Γ", "distance_to_the_next_valence_band_eV": 0.0}, "structure": {"cell": {"a": 4.109, "b": 6.634, "c": 21.345, "beta": 99.88}, "sites": [["C", "4e", 0.0635, 0.1608, 0.1267], ["C", "4e", 0.0704, 0.6839, 0.9703], ["C", "4e", 0.1131, 0.6442, 0.4339], ["C", "4e", 0.1376, 0.0409, 0.563], ["C", "4e", 0.2311, 0.6481, 0.0368], ["H", "4e", 0.2701, 0.5171, 0.4503], ["O", "4e", 0.4301, 0.7339, 0.5665], ["S", "4e", 0.2783, 0.1166, 0.6396], ["I", "4e", 0.0644, 0.5457, 0.6991]], "relaxed_in": "r²SCAN+rVV10", "starting_structure": "a measured one from the Crystallography Open Database"}, "ground_state": {"method": "r²SCAN+rVV10", "program": "dft", "energy_above_hull_meV_per_atom": 322, "magnetic_order": "none"}, "notes_on_the_results": {"notes": ["The valence band comes within 0.02 eV of its top at a point near k = (0, 0.17, 0) too.", "HSE06 puts the conduction bottom at Γ, so the electrons' masses may differ from these.", "The remaining notes are on the crystal's structure and ground state.", "In our tests on crystals of molecules, so narrow a gap in r²SCAN+rVV10 was typically 25 to 40% narrower than HSE06's, which may itself be too narrow."]}, "run_times": {"this_property": ["r²SCAN+rVV10 single point with band energies, 7 runs (36 atoms, 18 k-points): from 10 s (bands at 1 k-point) to 48 s (bands at 320 k-points) on 16 vCPUs, summing to 3.8 min.", "BoltzTraP2, band interpolation and Boltzmann transport (36 atoms, 6 bands, 527 irreducible k-points): 13 s on 4 vCPUs (AMD EPYC).", "Together these used 61 vCPU-minutes."]}}